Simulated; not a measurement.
{"formula": "AgIO4", "space_group": "I4_1/a", "property": "Bader charges", "method": {"name": "r²SCAN, with Bader's analysis of the density", "program": "our DFT code", "known_error": "In our tests on over 100 crystals, our DFT code's and VASP's mean charges of an element differed by 0.01 e in the median, and by about 0.3 e at most, in perchlorates, where our DFT code's match a calculation with all the electrons."}, "notes": ["A Bader charge is not an oxidation state: in a salt it's usually smaller, and in an alloy it also counts how the atoms share the space.", "Our own script averages the atoms' charges, and gives any maximum of the density on a bond between two like atoms of a non-metal or metalloid to those atoms.", "The values leave out spin–orbit coupling.", "The remaining notes are on the crystal's structure and ground state.", "A real form can lie above another if it is made at high pressure or temperature. DFT can also misrank two forms, as r²SCAN puts rutile above anatase, and hcp Co above bcc.", "r²SCAN puts Cu's and Ag's filled d levels too high, so such a compound's gap is typically 0.8 to 1.5 eV too narrow, and can close."], "caution": "The crystal's structure or ground state is in some doubt; see the notes after the results.", "structure": {"origin_choice": 2, "cell": {"a": 5.359, "c": 11.878}, "sites": [["Ag", "4a", 0, 0.25, 0.125], ["I", "4b", 0, 0.25, 0.625], ["O", "16f", 0.1499, 0.0125, 0.7071]], "relaxed_in": "r²SCAN", "starting_structure": "a calculated one from the Materials Project"}, "values": {"mean_charges_e": {"Ag": 0.86, "I": 3.32, "O": -1.04}, "mean_basin_volumes_Å3": {"Ag": 17.5, "I": 11.5, "O": 14.1}}, "ground_state": {"method": "r²SCAN", "program": "our DFT code", "energy_above_hull_meV_per_atom": 147, "magnetic_order": "none"}, "notes_on_the_results": {"notes": ["The remaining notes are on the crystal's structure and ground state.", "Another structure of this formula, one built by analogy with a form of CuIO₄, in space group Pnma, lies 28 meV per atom below the crystal."]}, "run_times": {"this_property": ["Our DFT code, r²SCAN single point with Bader charges (12 atoms, 245 k-points): 22 s on 4 vCPUs (AMD EPYC)."]}}